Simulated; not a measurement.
{"formula": "Ca2Pd4ZnSb3", "space_group": "P-4m2", "property": "plasma frequency and Fermi velocity", "method": {"name": "r²SCAN", "program": "The DFT code and BoltzTraP2 26.3.1", "known_error": "In our tests on 28 metals, its plasma frequencies missed the measured ones by 13% in the median and were mostly too high, most of all in the magnets Fe and FeSn, at 1.7 and 2.6 times the measured."}, "notes": ["BoltzTraP2 interpolated the bands from 1560 irreducible k-points. The sums over the Fermi surface are at 300 K, without spin–orbit coupling. The plasma frequency is Drude's, unscreened. All electrons are taken to have one mean free path λ, which isn't calculated. Correlations that make electrons heavier are left out."], "structure": {"cell": {"a": 4.458, "c": 10.775}, "sites": [["Ca", "2g", 0, 0.5, 0.2458], ["Pd", "1a", 0, 0, 0], ["Pd", "1b", 0.5, 0.5, 0], ["Pd", "2g", 0, 0.5, 0.6247], ["Zn", "1c", 0.5, 0.5, 0.5], ["Sb", "1d", 0, 0, 0.5], ["Sb", "2g", 0, 0.5, 0.8642]], "relaxed_in": "r²SCAN", "starting_structure": "a calculated one from the Alexandria database"}, "values": {"plasma_frequency_eV": 4.28, "rms_fermi_velocity_1e5_m_per_s": 6.07, "resistivity_times_mean_free_path_1e-16_ohm_m2": 17.0, "lowest_plasma_frequency_eV": 3.63, "highest_plasma_frequency_eV": 4.58, "resistivity_times_mean_free_path_along_best_axis_1e-16_ohm_m2": 14.7, "resistivity_times_mean_free_path_along_worst_axis_1e-16_ohm_m2": 24.4}, "ground_state": {"method": "r²SCAN", "program": "dft", "energy_above_hull_meV_per_atom": 50, "magnetic_order": "none"}, "notes_on_the_results": {"notes": ["The plasma frequency is 4.58 eV in the ab plane and 3.63 along c, with a root mean square of 4.28. On their own k-mesh, these sums have 0.41 states per eV and atom at the Fermi level.", "The resistivity times λ is 14.7 × 10⁻¹⁶ Ω m² in the ab plane and 24.4 along c, with a harmonic mean of 17.0."]}, "run_times": {"this_property": ["r²SCAN single point with band energies (10 atoms, 200 k-points, bands at 50 k-points): 37 s on 4 vCPUs (AMD EPYC).", "r²SCAN single point with band energies, 9 runs (10 atoms, 200 k-points): from 14 s (bands at 105 k-points) to 48 s (bands at 320 k-points) on 16 vCPUs (AMD EPYC), summing to 5.4 min.", "BoltzTraP2, band interpolation and Boltzmann transport, 5 runs (10 atoms, 7 bands): from 6 s (50 irreducible k-points) to 19 s (1,560 irreducible k-points) on 4 vCPUs (AMD EPYC), summing to 51 s.", "Together these used 92 vCPU-minutes."]}}